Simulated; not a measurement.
{"material": "bilayer Nb₂GeTe₄", "family": "van der Waals bilayers", "design": {"layer": "Nb2GeTe4"}, "joint": "bilayer Nb₂GeTe₄", "method": "Two layers in vacuum, at 0 K, with their atoms and lattice relaxed in r²SCAN+rVV10 (PAW, 500 eV, and 700 eV for the lattice). They are also pressed up to 1.2 Å closer and relaxed again, and the lower minimum is kept. Stiffnesses are those between the layers' centres of mass, with each plane of atoms free to move as a whole, and that for shear is the mean of two directions. The parted layers keep the joint's lattice. Where a crystal has two unlike gaps that alternate, only one is calculated. Band gaps are found on a k-mesh, where any spin–orbit shift is r²SCAN's, and any shift to HSE06 is interpolated from a mesh that may be coarser. Energies and forces have no spin–orbit coupling or dipole correction. No other stacking, magnetic order or charge-density wave is sought.", "check_against_measurements": {"summary": "Against the shear modes of few-layer graphene, hBN and 18 stacks of chalcogenides, measured by Raman scattering or pump and probe, the mean shear stiffness was 38% off in a change between two of them, and it met the check's bar only without Bi₂Te₃ (Zhao et al., 2014), which had been set aside beforehand. It was too low in every case, and by 26 to 62% in the tellurides, among them MnBi₂Te₄ (Bartram et al., 2022), the only magnet or ternary, and one crystal's softer direction was threefold off (Froehlicher et al., 2017). Against breathing modes the normal stiffness was too low in 17 of 20 crystals, and most of its error is from Bi₂Te₃ and MnBi₂Te₄, whose measurements others contradict. The gap was 0.15 Å wider on average than 26 bulk crystals' (Crystallography Open Database), or 0.08 Å without the four whose outermost atoms are pnictogens. The work of separation missed its bar, and at 0.19 J/m² off in a change did no better than predicting none.", "properties": {"shear stiffness": {"bar": "met", "least_change_taken_as_resolved": "40%"}, "normal stiffness": {"bar": "missed, with an error in a change of 76% on all 20 crystals, against a bar of 28%, and 104% for predicting no change", "least_change_taken_as_resolved": "80%"}, "gap between the layers": {"bar": "missed, with an error in a change of 0.33 Å, against a bar of 0.15, and 0.64 for predicting no change", "least_change_taken_as_resolved": "0.35 Å"}}, "failed": {"work of separation": "an error in a change of 0.19 J/m², against a bar of 0.10 and 0.19 for predicting no change"}}, "start": "The layers began as they lie in a library's structure of the crystal, in space group 14, which a learned potential had relaxed. Their gap began at 3.72 Å. Once relaxed, they were pressed 1.2 Å closer and relaxed again, which led to the same energy, within 0.002 J/m².", "spins": "The calculation has no spin polarisation.", "k_mesh": [9, 7], "values": {"normal_stiffness_GPa_per_nm": 49.1, "breathing_mode_per_cm": 23.6, "breathing_mode_share_of_rigid_motion": 1.0, "shear_stiffness_GPa_per_nm": 14.9, "shear_modes_per_cm": [11.9, 14.0], "gap_between_outermost_nuclei_angstrom": 3.408, "nearest_atoms": "Te–Te", "nearest_distance_angstrom": 3.87, "work_of_separation_J_per_m2": 0.315, "rigid_pull_angstrom_and_J_per_m2": [[-0.3605, 0.0456], [-0.1805, 0.0097], [-0.0005, 0.0], [0.1795, 0.0069], [0.3595, 0.0238], [0.5395, 0.0459], [0.7195, 0.0701], [0.8995, 0.0945], [1.0795, 0.1178]], "one_layer_as_it_lies_in_the_joint": {"method": "HSE06 plus r²SCAN's spin–orbit shift", "band_gap_eV": 0.71}, "bilayer": {"method": "HSE06 plus r²SCAN's spin–orbit shift", "band_gap_eV": 0.41}}, "structure_before_relaxing": {"lattice_angstrom": [[6.5706, 0.0, 0.0], [0.0, 8.048, 0.0], [0.0, 0.0, 25.92]], "symbols": ["Nb", "Te", "Nb", "Ge", "Te", "Nb", "Ge", "Te", "Te", "Te", "Te", "Nb", "Te", "Te", "Nb", "Te", "Ge", "Nb", "Te", "Nb", "Te", "Ge", "Te", "Te", "Te", "Nb", "Te", "Te"], "positions_angstrom": [[5.359, 7.764, 9.209], [0.878, 0.084, 7.319], [0.197, 2.288, 9.208], [2.779, 1.002, 9.213], [4.681, 1.919, 7.318], [2.073, 6.312, 9.207], [6.062, 5.026, 9.201], [4.158, 5.949, 7.314], [4.682, 1.925, 11.101], [0.875, 0.079, 11.102], [4.16, 5.943, 11.097], [3.481, 3.74, 9.206], [1.392, 4.108, 11.096], [1.394, 4.103, 7.313], [5.751, 0.284, 16.711], [6.43, 6.129, 18.602], [1.761, 7.046, 16.707], [4.342, 5.76, 16.712], [0.381, 2.099, 18.606], [2.467, 1.736, 16.713], [3.662, 7.964, 18.601], [5.049, 3.022, 16.719], [6.428, 6.123, 14.819], [3.664, 7.969, 14.818], [0.38, 2.105, 14.823], [1.059, 4.308, 16.714], [3.148, 3.94, 14.824], [3.145, 3.945, 18.607]], "layer": [0, 0, 0, 0, 0, 0, 0, 0, 0, 0, 0, 0, 0, 0, 1, 1, 1, 1, 1, 1, 1, 1, 1, 1, 1, 1, 1, 1]}, "structure": {"lattice_angstrom": [[6.4826, 0.0004, 0.0], [0.0005, 7.9378, 0.0], [0.0, 0.0, 25.92]], "symbols": ["Nb", "Te", "Nb", "Ge", "Te", "Nb", "Ge", "Te", "Te", "Te", "Te", "Nb", "Te", "Te", "Nb", "Te", "Ge", "Nb", "Te", "Nb", "Te", "Ge", "Te", "Te", "Te", "Nb", "Te", "Te"], "positions_angstrom": [[5.293, 7.664, 9.367], [0.882, 0.083, 7.472], [0.184, 2.262, 9.363], [2.74, 0.995, 9.359], [4.594, 1.904, 7.471], [2.051, 6.232, 9.364], [5.979, 4.963, 9.352], [4.122, 5.877, 7.47], [4.59, 1.908, 11.256], [0.892, 0.09, 11.255], [4.131, 5.863, 11.252], [3.424, 3.696, 9.363], [1.342, 4.057, 11.25], [1.353, 4.052, 7.469], [5.669, 0.274, 16.554], [6.368, 6.034, 18.449], [1.74, 6.943, 16.562], [4.296, 5.676, 16.558], [0.358, 2.061, 18.45], [2.428, 1.706, 16.557], [3.598, 7.855, 18.449], [4.983, 2.975, 16.568], [6.372, 6.03, 14.664], [3.588, 7.848, 14.665], [0.348, 2.075, 14.668], [1.056, 4.242, 16.558], [3.138, 3.881, 14.67], [3.127, 3.886, 18.452]], "layer": [0, 0, 0, 0, 0, 0, 0, 0, 0, 0, 0, 0, 0, 0, 1, 1, 1, 1, 1, 1, 1, 1, 1, 1, 1, 1, 1, 1]}, "run_times": ["r²SCAN+rVV10 relaxation of the lattice in the DFT code, 2 runs (28 atoms): 421 to 921 s each on 16 vCPUs (AMD EPYC).", "r²SCAN+rVV10 relaxation, 3 runs (14 to 28 atoms): 80 to 349 s each on 16 vCPUs (AMD EPYC, Intel Xeon).", "r²SCAN+rVV10 single points, 10 runs (28 atoms): 83 to 1,044 s each on 16 vCPUs (AMD EPYC, Intel Xeon).", "r²SCAN+rVV10 band edges, 4 runs (14 to 28 atoms): 23 to 146 s each on 16 vCPUs (AMD EPYC, Intel Xeon).", "r²SCAN spin–orbit band edges, 2 runs (14 to 28 atoms): 365 to 506 s each on 60 vCPUs (AMD EPYC, Intel Xeon).", "HSE06 band edges, 2 runs (14 to 28 atoms): 316 to 1,534 s each on 16 vCPUs (AMD EPYC, Intel Xeon)."]}